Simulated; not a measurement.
{"molecule": "BF2I", "what": "The cross section and rate for the ionisation of difluoroiodoborane by electrons, with its polarisability, in the gas", "formula": "BF2I", "about": "Each species is calculated as one molecule in vacuum, in its lowest form found. Molecules are chosen to fill series, and some have never been made.", "series": ["The ions of MF2I, in the gas", "The ions of BIX2, in the gas", "The ions of BF2X, in the gas", "The ions of BFₙI, in the gas", "The ions of BF₃₋ₙIₙ, in the gas"], "method": {"structure": "The lowest form found of the neutral, a singlet, from starts that the learned potential OrbMol-v2 proposed. It was relaxed in ωB97X-D3(BJ), in PySCF.", "cross_section": "The binary-encounter-Bethe (BEB) model of Kim and Rudd (Phys. Rev. A 50, 3954), a formula with no fitted constant, on the binding and kinetic energies of Hartree–Fock orbitals from PySCF 2.15.1. Those are in def2-TZVP. The level with the largest share (92%) of the orbital that ωB97X-D3(BJ)'s ion lacks is moved to ωB97M-V's vertical ionisation energy, as is any that lies above that, and the others keep Hartree–Fock's energies, which are often too deep. The rates depend strongly on those levels, so they're rougher than the peak. It's the total over all the ions that a collision gives, but leaves out excitation followed by autoionisation. Orbitals of like energies are listed together. Atoms beyond Ne have that basis uncontracted, and SBKJC core potentials, after Huo and Kim (Chem. Phys. Lett. 319, 576). Ionisation from those cores is left out.", "on_G₀W₀'s_levels": "The same sum, on ωB97X-D3(BJ)'s orbitals in that basis, with their binding energies from PySCF's G₀W₀ (density-fitted, by analytic continuation), and with no level moved. Each estimates a band of the photoelectron spectrum, without spin–orbit coupling, though beyond about 20 eV a real band often breaks up into satellites. Levels that DFT puts deeper than 40 eV only keep DFT's energies, and are marked so. A level's make-up is Löwdin's, in the free atoms' orbitals.", "dipole_and_polarisability": "ωB97M-V without its VV10 term, in PySCF, with all electrons in x2c-TZVPPall and diffuse functions. The polarisability is the electronic part alone, from the dipole in small static fields."}, "checks_against_measurements": ["On 13 measured peak cross sections of main-group molecules (etchants, CO2 and halides of Si, Ga, Ge and Sn), BEB on Hartree–Fock's levels is off by a mean of 1.54 Å² (20.6%), and it misses the limits that were set beforehand (20% in values, 50% in their differences, and 85% of those with the right sign). Its mean signed error is -9.8%, and its largest is 3.71 Å². Its differences between related molecules are 38% off, and 10 of the 11 that are clearly not zero have the right sign. On those 13, BEB on G₀W₀'s levels is off by 22.7%, and misses the limits too. On 7 more (alcohols, oxides of nitrogen and C2H2), which are too few to judge, the two are off by 12.5% and 20.6%, or 16.1% and 19.5% with a rough value for SiMe4.", "The rates, and the cross sections away from the peak, aren't checked.", "On 240 measured photoelectron bands up to 20 eV, of 50 small closed-shell molecules with no metal (matched in order), G₀W₀ is off by a mean of 0.24 eV (1.6%) and at most 1.0 eV, which passes the limit of 3% that was set beforehand. On 58 measured first bands of closed shells, many with heavy atoms, G₀W₀ is off by a mean of 0.15 eV (1.3%) and at most 0.5 eV, which passes the limit of 3% that was set beforehand. Radicals' aren't checked.", "On 16 measured polarisabilities (of hydrides, halides, three metallocenes and OsO4), ωB97M-V is off by a mean of 0.31 Å³ (3.6%), which passes the limit of 6% that was set beforehand, as do its trends. It had no case like this one, so this counts as unchecked."], "vertical_ionisation_energy_eV": {"ωB97M-V": 10.35, "PBE0-D3(BJ)": 10.39, "r²SCAN-D4": 10.36, "B2GP-PLYP-D3(BJ)": 10.37, "CCSD(T)": 10.42}, "Hartree–Fock_orbitals_[binding_eV,kinetic_eV,electrons]": [[10.8, 14.6, 2, "moved to the ionisation energy"], [11.0, 14.1, 2], [13.7, 28.5, 2], [18.6, 87.9, 4], [20.2, 73.9, 4], [21.5, 81.0, 2], [22.9, 77.2, 2], [25.6, 16.6, 2], [45.1, 103.1, 4], [211.7, 296.9, 2], [716.8, 1013.3, 4]], "BEB_cross_section_Å²": {"12 eV": 0.458, "15 eV": 1.51, "20 eV": 3.02, "30 eV": 5.37, "50 eV": 7.31, "70 eV": 7.75, "100 eV": 7.6, "200 eV": 6.18, "500 eV": 3.74, "1000 eV": 2.31}, "its_peak": {"eV": 76, "Å²": 7.77}, "BEB_rate_coefficient_for_Maxwellian_electrons_m³_per_s": {"kT = 2 eV": {"value": 2.3e-16, "with_the_methods'_highest_and_lowest_ionisation_energies": [2.2e-16, 2.3e-16]}, "kT = 3 eV": {"value": 1.8e-15, "with_the_methods'_highest_and_lowest_ionisation_energies": [1.8e-15, 1.8e-15]}, "kT = 5 eV": {"value": 1.1e-14, "with_the_methods'_highest_and_lowest_ionisation_energies": [1.1e-14, 1.1e-14]}, "kT = 10 eV": {"value": 5.6e-14, "with_the_methods'_highest_and_lowest_ionisation_energies": [5.5e-14, 5.6e-14]}}, "on_G₀W₀'s_levels": {"G₀W₀_levels_[binding_eV,kinetic_eV,electrons,make-up]": [[10.6, 15.8, 2, "95% I 5p"], [10.8, 15.4, 2, "92% I 5p"], [13.1, 36.3, 2, "57% I 5p, 22% F 2p"], [16.4, 89.2, 4, "99% F 2p"], [18.0, 69.8, 4, "78% F 2p"], [19.4, 82.4, 2, "88% F 2p"], [20.6, 80.6, 2, "79% F 2p"], [22.3, 13.9, 2, "73% I 5s"], [38.5, 106.3, 2, "83% F 2s"], [39.3, 100.8, 2, "79% F 2s"], [190.8, 296.4, 2, "99% B 1s", "DFT's"], [675.0, 1012.8, 4, "100% F 1s", "DFT's"]], "BEB_cross_section_Å²": {"12 eV": 0.422, "15 eV": 1.47, "20 eV": 3.15, "30 eV": 5.82, "50 eV": 7.95, "70 eV": 8.46, "100 eV": 8.3, "200 eV": 6.75, "500 eV": 4.09, "1000 eV": 2.52}, "its_peak": {"eV": 76, "Å²": 8.48}, "BEB_rate_coefficient_for_Maxwellian_electrons_m³_per_s": {"kT = 2 eV": 2.2e-16, "kT = 3 eV": 1.8e-15, "kT = 5 eV": 1.2e-14, "kT = 10 eV": 5.9e-14}, "agreement": "Its first level, at 10.59 eV, is within 1% of ωB97M-V's vertical ionisation energy without its spin–orbit shift. Its peak is 9% above that on Hartree–Fock's levels, and its rate at kT = 3 eV is 1% below theirs."}, "in_ωB97M-V": {"dipole_moment_D": 0.45, "mean_polarisability_Å³": 7.13}, "atoms_in_ωB97X-D3(BJ)_Å": "B 0.000 0.000 0.000; F -0.382 -1.174 -0.455; F -0.481 1.088 -0.562; I 1.365 0.138 1.610", "run_times": ["ωB97X-D3(BJ) relaxations of a neutral species, with its vibrations, and its single points in four functionals and with spin–orbit coupling, and its ions at that structure, its Hartree–Fock orbitals and its dipole in small fields, in PySCF (4 atoms): 168 s on 4 vCPUs (AMD EPYC).", "ωB97X-D3(BJ) single points of a neutral and its cation, with the neutral's Hartree–Fock orbitals and G0W0 levels, in PySCF (4 atoms): 16 s on 4 vCPUs (AMD EPYC)."]}